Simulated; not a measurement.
{"formula": "F", "space_group": "Cmce", "property": "electric field gradients and quadrupole couplings", "method": {"name": "r²SCAN+rVV10", "program": "dft", "known_error": "In our tests on 74 crystals, 83 quadrupole couplings of various elements lay typically 10% from the measured ones, and within 25% four times in five, though small ones can be far off."}, "notes": ["The gradients are for atoms at rest. Vzz is the tensor's principal value of largest size.", "The remaining notes are on the crystal's structure and ground state.", "In a crystal of molecules, the gap in r²SCAN+rVV10 was typically 35 to 45% narrower than by G₀W₀ in our tests."], "values": {"sites": {"F": {"Vzz_1e21_V_per_m2": 62.2, "asymmetry": 0.01, "Vzz_axis": "towards a neighbouring F"}}}, "structure": {"cell": {"a": 4.928, "b": 3.247, "c": 6.503}, "sites": [["F", "8f", 0, 0.0958, 0.0965]], "relaxed_in": "r²SCAN+rVV10", "starting_structure": "a measured one from the Crystallography Open Database"}, "ground_state": {"method": "r²SCAN+rVV10", "program": "dft", "energy_above_hull_meV_per_atom": 0, "magnetic_order": "none"}, "notes_on_the_results": {"notes": ["Among the atoms of F, Vzz lies along 2 different directions.", "By Löwdin's projections, F's p orbital along the axis of Vzz holds 1.05 electrons, and the two across it 1.99 each on average. These counts move charge from anions to cations, so they compare only between sites with like neighbours, and to about 0.03 electron. In our tests such counts followed large changes of a gradient, but not always those of about 10%.", "The remaining notes are on the crystal's structure and ground state.", "Its volume ends 19% smaller than in the measured structure from which it began. The calculation leaves out thermal and zero-point expansion.", "The crystal's relaxation began in space group C2/c with 4 atoms in the primitive cell, and ended within 0.03 Å of the higher symmetry of space group Cmce."]}, "run_times": {"this_property": ["r²SCAN+rVV10 single point with electric field gradients (4 atoms, 768 k-points): 4 s on 4 vCPUs (AMD EPYC).", "r²SCAN+rVV10 single point (4 atoms, 768 k-points): 6 s on 4 vCPUs (AMD EPYC).", "Together these used 40 vCPU-seconds."]}}